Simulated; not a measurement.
{"formula": "TiTaN2", "space_group": "P4/mmm", "property": "Raman spectrum", "method": {"name": "harmonic modes at Γ, from force constants by perturbation theory in r²SCAN", "program": "The DFT code, with our own scripts for the modes and their symmetries", "known_error": "In our tests on 8 metals, half of 23 measured Raman lines were met within 2.1%, but three were 13 to 15% off."}, "notes": ["The k-points can move a metal's low modes far: in our tests a denser mesh raised one by half in one metal, and made a large imaginary one real in another.", "Wavevectors q are in the reciprocal axes of the conventional cell.", "The values leave out spin–orbit coupling."], "caution": "Some of these results are doubtful; see the notes after them.", "structure": {"cell": {"a": 3.061, "c": 4.31}, "sites": [["Ti", "1a", 0, 0, 0], ["Ta", "1d", 0.5, 0.5, 0.5], ["N", "1b", 0, 0, 0.5], ["N", "1c", 0.5, 0.5, 0]], "relaxed_in": "r²SCAN", "starting_structure": "an ordered model of a disordered alloy, made by putting other elements into a structure from the Materials Project or the Crystallography Open Database and relaxing it with the learned potential PET-OMat"}, "values": {"lines_allowed_by_symmetry": 0, "strongest_line_cm-1": null, "strongest_line_percent_of_area": null, "strongest_line_efficiency_1e-9_per_cm_per_sr": 0, "total_efficiency_1e-9_per_cm_per_sr": 0, "lines": [], "optical_modes_by_where_symmetry_allows_them": {"infrared": "3A2u + 3Eu"}}, "ground_state": {"method": "r²SCAN", "program": "dft", "energy_above_hull_meV_per_atom": 154, "magnetic_order": "none"}, "notes_on_the_results": {"notes": ["There is no first-order Raman line. Weaker scattering by pairs of phonons isn't calculated.", "Its harmonic spectrum, by frozen waves, has a mode of 37i cm⁻¹ at q = (1/2, 1/4, 1/4), so the crystal may distort at 0 K, and all of this is for the undistorted structure."]}, "run_times": {"this_property": ["r²SCAN DFPT Γ-point phonons with their ground state (4 atoms, 4,840 k-points): 98 s on 16 vCPUs (AMD EPYC)."]}}